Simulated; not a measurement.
{"formula": "FrInPb", "space_group": "P4/nmm", "property": "electric field gradients and quadrupole couplings", "method": {"name": "r²SCAN", "program": "dft", "known_error": "In our tests on 74 crystals, 83 quadrupole couplings of various elements lay typically 10% from the measured ones, and within 25% four times in five, though small ones can be far off."}, "notes": ["The gradients are for atoms at rest. Vzz is the tensor's principal value of largest size. A coupling is the size of eQVzz/h, for the isotope's tabulated quadrupole moment Q (Stone, IAEA, INDC(NDS)-0833, 2021).", "Spin–orbit coupling is left out, which can move the gradients at and beside In and Pb. In our tests it moved some heavy elements' by next to nothing, and Bi's in Bi₂Se₃ by over half.", "We haven't compared a gradient at Fr and Pb with measurement, so the known error doesn't cover it.", "The remaining notes are on the crystal's structure and ground state.", "Nearly all the compounds of Fr from which the hull is built are copies of like elements' compounds, so a missing competing phase is likelier than usual."], "caution": "Some of these results are doubtful; see the notes after them.", "values": {"sites": {"Fr": {"Vzz_1e21_V_per_m2": 0.1, "asymmetry": 0.0}, "In": {"Vzz_1e21_V_per_m2": -6.99, "asymmetry": 0.0, "Vzz_axis": "along c", "isotope": "115In", "quadrupole_coupling_size_MHz": 130, "highest_NQR_line_MHz": 21.7}, "Pb": {"Vzz_1e21_V_per_m2": -16.6, "asymmetry": 0.0}}}, "structure": {"origin_choice": 2, "cell": {"a": 5.091, "c": 9.629}, "sites": [["Fr", "2c", 0.25, 0.25, 0.3409], ["In", "2a", 0.75, 0.25, 0], ["Pb", "2c", 0.25, 0.25, 0.8116]], "relaxed_in": "r²SCAN", "starting_structure": "a guess, made by putting other elements into another crystal's structure, with its cell estimated from like compounds, by learned potentials and a fit to DFT's volumes"}, "ground_state": {"method": "r²SCAN", "program": "dft", "energy_above_hull_meV_per_atom": 14, "magnetic_order": "none"}, "notes_on_the_results": {"notes": ["By Löwdin's projections, In's p orbital along the axis of Vzz holds 0.70 electrons, and the two across it 0.57 each on average. These counts move charge from anions to cations, so they compare only between sites with like neighbours, and to about 0.03 electron. In our tests an imbalance of under 0.2 electron followed the gradient poorly.", "At Fr and Pb, a coarser mesh of k-points may change the gradient by up to a quarter, or by 0.04 × 10²¹ V/m² where it is small.", "The remaining notes are on the crystal's structure and ground state.", "Spin–orbit coupling takes the ground state's density of states at the Fermi level from 0.27 to 0.14 per eV per atom."]}, "run_times": {"this_property": ["r²SCAN single point with electric field gradients (6 atoms, 1,536 k-points): 24 s on 16 vCPUs (Intel Xeon).", "r²SCAN single point with electric field gradients (6 atoms, 810 k-points): 55 s on 4 vCPUs (Intel Xeon).", "r²SCAN single point (6 atoms, 384 k-points): 60 s on 4 vCPUs (Intel Xeon).", "Together these used 14 vCPU-minutes."]}}